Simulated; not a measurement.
{"formula": "CeWO5", "space_group": "C2/c", "property": "orbital make-up of the electronic states", "method": {"name": "r²SCAN, with Löwdin's projections of the states", "program": "our DFT code", "known_error": "In our tests on 61 crystals, our DFT code and VASP agreed within 0.05 eV on a centre and 1 point on a share nine times in ten, but another choice of orbitals often changes a share by 10 to 60% of itself, and typically moves a centre by 0.1 eV, or by 0.3 for an early metal's d and 0.7 for a metal's p."}, "notes": ["Our DFT code projects the states on free atoms' orbitals, made orthogonal by Löwdin's method, and our own script averages over energy, so counts and shares are approximate.", "A shell's centre is the mean energy of the middle 80% of its filled states, over all its element's atoms, and its marks are the means around their 10% and 90% points. Its count includes its share of the bonds, so a formally empty shell has one too.", "What a shell has below the lowest energy that is counted, as in the 2s bands of N, O and F, is left out, so its count can be short.", "Energies are from the valence-band top, and states are counted down to −12 eV. A shell may have gaps between its marks, so its centre is a mean and needn't be a level. Weight in a distant band can pull a mark far out, and the centre too.", "The shares of the highest filled and the lowest empty state are means over any states that are degenerate with them. Those within 0.3 eV can differ, since a flatter band nearby can outweigh that state.", "The rest of the states lies in shells that aren't named, such as most elements' outer s, or in no orbital, as between the atoms. Most metals' empty p shells aren't projected on, so their neighbours' counts and shares take in part of that weight.", "The d shell of Ce is wide enough to take in part of the neighbours' states, so its weight in the filled states can be too high.", "These states are calculated without spin–orbit coupling, which would split Ce 4f and W 5d.", "The remaining notes are on the crystal's structure and ground state.", "The gap in r²SCAN is typically 20 to 30% too narrow, by our tests."], "values": {"filled_shells": {"Ce 5d": {"electrons_per_atom": 1.3, "centre_eV": -3.09, "lower_mark_eV": -5.1, "upper_mark_eV": -1.3}, "Ce 4f": {"electrons_per_atom": 0.9, "centre_eV": -1.58, "lower_mark_eV": -3.5, "upper_mark_eV": -0.6}, "W 5d": {"electrons_per_atom": 3.0, "centre_eV": -4.4, "lower_mark_eV": -5.8, "upper_mark_eV": -2.8}, "O 2p": {"electrons_per_atom": 4.7, "centre_eV": -2.43, "lower_mark_eV": -4.9, "upper_mark_eV": -0.7}}, "shares_within_0.3_eV_of_the_valence_band_top_percent": {"O 2p": 95, "Ce 4f": 3, "Ce 5d": 1, "the rest": 1}, "shares_within_0.3_eV_of_the_conduction_band_bottom_percent": {"Ce 4f": 96, "W 5d": 2, "O 2p": 1}, "shares_of_the_highest_filled_state_percent": {"O 2p": 99}, "shares_of_the_lowest_empty_state_percent": {"Ce 4f": 81, "W 5d": 17, "O 2p": 2}}, "structure": {"cell": {"a": 8.891, "b": 6.465, "c": 7.587, "beta": 115.34}, "sites": [["Ce", "4e", 0, 0.4542, 0.25], ["W", "4a", 0, 0, 0], ["O", "4e", 0, 0.0645, 0.25], ["O", "8f", 0.0097, 0.2911, 0.969], ["O", "8f", 0.2336, 0.0161, 0.6196]], "relaxed_in": "r²SCAN", "starting_structure": "a calculated one from the Alexandria database"}, "ground_state": {"method": "r²SCAN", "program": "our DFT code", "energy_above_hull_meV_per_atom": 66, "magnetic_order": "none"}, "run_times": {"this_property": ["Our DFT code, r²SCAN single point with density of states (14 atoms, 100 k-points, 968-point k-mesh for the density of states): 46 s on 16 vCPUs (Intel Xeon)."]}}